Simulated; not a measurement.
{"formula": "BaSrYBiO6", "space_group": "F-43m", "property": "spin–orbit splittings at the band edges", "method": {"name": "r²SCAN with spin–orbit coupling", "program": "dft", "known_error": "In our tests on 11 semiconductors with no atom heavier than tellurium, r²SCAN's split-off energies were typically 5% under the measured ones (in Carrier and Wei, arXiv:cond-mat/0403409), while its gaps are usually too narrow, and its spin splittings have had only one test against measurement (Sakano et al., arXiv:1205.3005)."}, "notes": ["The bands, and so the gap, were made self-consistent with spin–orbit coupling, with no atom moved.", "The remaining notes are on the crystal's structure and ground state.", "The gap in r²SCAN is typically 20 to 30% too narrow, by our tests."], "caution": "Some of these results are doubtful; see the notes after them.", "structure": {"cell": {"a": 8.548}, "sites": [["Ba", "4a", 0, 0, 0], ["Sr", "4b", 0.5, 0.5, 0.5], ["Y", "4c", 0.25, 0.25, 0.25], ["Bi", "4d", 0.75, 0.75, 0.75], ["O", "24g", 0.507, 0.25, 0.25]], "relaxed_in": "r²SCAN", "starting_structure": "a calculated one from the Materials Project"}, "values": {"r²SCAN_gap_without_the_coupling_eV": 2.97, "r²SCAN_gap_with_the_coupling_eV": 3.0, "valence_top_at": "Γ", "conduction_bottom_at": "X", "valence_spin_splitting_meV": 0, "conduction_spin_splitting_meV": 0, "conduction_spin_splitting_coefficient_α_eV_Å": "under 0.05"}, "ground_state": {"method": "r²SCAN", "program": "dft", "energy_above_hull_meV_per_atom": 52, "magnetic_order": "none"}, "notes_on_the_results": {"notes": ["Without the coupling, the valence edge at Γ is a threefold level. With it, the second pair of levels there lies under 1 meV lower than the first, and the third 18 meV lower. The closest fit to one threefold level has a split-off energy of 18 meV. That doesn't count as a value, since without the coupling another level lies 623 meV lower, and the coupling here may be strong enough to mingle the two.", "Without the coupling, the conduction edge isn't a threefold level that lies clear of the other bands, so it gets no split-off energy.", "Spins at the valence edge: the band's two branches lie within 1 meV of each other. At Γ the level is fourfold, or nearly, so no one linear coefficient describes it.", "Spins at the conduction edge: the band's two branches lie within 1 meV of each other. Near X they have no splitting that is linear in k, or one with a coefficient under 0.05 eV Å.", "The remaining notes are on the crystal's structure and ground state.", "Another structure of this formula, one from the Materials Project in space group P222, lies 34 meV per atom below the crystal."]}, "run_times": {"this_property": ["r²SCAN+SOC single point with band energies (10 atoms, 4×4×4 k-mesh, with a search for the band edges over many further k-points): 13 s on 16 vCPUs (AMD EPYC)."]}}